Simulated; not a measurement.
{"formula": "NaCr2RhO8", "space_group": "C2/m", "property": "magnetic ground state among collinear orders", "method": {"name": "r²SCAN", "program": "dft", "known_error": "On insulators without a U in our tests, it told rightly whether a magnet has a net moment or is an antiferromagnet in 124 of 135, missed measured ordered moments by 0.4 μB on average, and gave an order to 9 of 22 that really have none. Its competing phases and elements may have used any of our builds. Put on one zero, their energies agreed within 0.13 meV per atom in nine of ten, but about one magnetic run in fifty ended in another state."}, "caution": "Some of these results are doubtful; see the notes after them.", "values": {"magnetic_order": "none", "kind_of_order_is_decided_in_this_method": true, "net_moment_μB_per_formula_unit": 0.0}, "structure": {"cell": {"a": 8.412, "b": 5.505, "c": 6.837, "beta": 90.74}, "sites": [["Na", "2a", 0, 0, 0], ["Cr", "4i", 0.3619, 0, 0.724], ["Rh", "2c", 0, 0, 0.5], ["O", "4i", 0.2302, 0, 0.5447], ["O", "4i", 0.2794, 0, 0.9312], ["O", "8j", 0.0235, 0.2484, 0.2896]], "relaxed_in": "r²SCAN", "starting_structure": "a calculated one from the Open Quantum Materials Database"}, "ground_state": {"method": "r²SCAN", "program": "dft", "energy_above_hull_meV_per_atom": 0}, "notes_on_the_results": {"notes": ["No lower state came from starting with parallel spins.", "In our tests on compounds of Rh, Ir, Pd, Pt or Au with oxygen or a halogen, so narrow a gap in r²SCAN was typically 45 to 65% narrower than HSE06's, which may itself be too wide."]}}